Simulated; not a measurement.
{"material": "VB₂ on Ge(001)", "family": "metallic compounds on silicon and germanium", "design": {"semiconductor": "Ge", "face": "(001)", "contact": "VB2"}, "name": "VB₂ on Ge(001)", "semiconductor": "Ge", "semiconductor_face": "(001)", "contact": "VB2", "contact_structure": "relaxed from COD 2107290", "contact_space_group": "P6/mmm", "spin": "none, so any magnetic order is left out", "terminating_element": null, "segregated_element": null, "method": "Periodic cells of alternating semiconductor and contact, each with two interfaces and its own orientation of the contact, which takes the strain. The learned potential PET-MAD chose each cell's endings and arrangement. Our DFT code then relaxed all but the semiconductor's middle in r²SCAN (PAW, 480 eV). A barrier joins r²SCAN's Fermi level to the bulk's HSE06 band edges through the electrostatic potential in that middle, with spin–orbit coupling in the valence edge. It and the interface energy are means of the cell's two interfaces. The interface energy is against the bulk semiconductor and the strained contact, whose strain energy is the learned potential's, at the chemical potentials given, which are in the middle of any range that is left free, and against the pure element for any added atoms. That with no reservoir has each cell at the potentials that favour it least, of those that the two crystals allow. A relaxation has settled once its forces are under 0.12 eV/Å and the next step promises under 0.03 eV, or once they are under 0.35 eV/Å and two steps have gained under 0.03 eV.", "check_against_measurements": {"summary": "This method failed its comparison with measurements on such contacts. Against published barriers of 12 compound contacts on Si and Ge, half of them sputtered nitrides and most with one reading, it was 0.30 eV off (root mean square). The difference between two contacts was 0.36 eV off, which is worse than the 0.26 eV of predicting none, and had the right sign in only 7 of 18 pairs that differ by 0.2 eV or more. Three of the nitrides, including the worst miss, had an amorphous layer at the interface, which the calculation lacks, but it fails without them too. SiGe and interface energies are unchecked. So these values are this method's, and aren't known to be a real contact's.", "properties": {}}, "known_limit": "In the comparison with measurements, six of the seven contacts on Ge whose electron barriers were calculated under 0.35 eV measure 0.49 to 0.60 eV. So a low calculated electron barrier on Ge, or a high one for holes, is probably not a real contact's.", "notes": ["every interface is clean and at 0 K; the search lets the outer 3 to 4 Å of each crystal mix, which for a reactive metal can take up most or all of the contact, as that may be only 11 Å thick", "the search is short and can miss the lowest arrangement, and the barriers have no image lowering or band bending", "the k-mesh is shifted to leave out the zone's centre, so states at a band's very edge aren't sampled; a negative barrier means that the Fermi level lies in the band, and its size is rough", "VASP supplied the band edges' small steps from the k-mesh to the true extrema, and the spin–orbit shift"], "caution": "Some of these results are doubtful; see the notes after them.", "electron_barrier_eV": 0.58, "hole_barrier_eV": 0.08, "hse06_band_gap_eV": 0.65, "interface_energy_J_per_m2": 1.86, "interface_energy_with_no_reservoir_J_per_m2": 2.51, "values_are": "means over the cells", "cells_without_a_result": 0, "barrier_standard_error_eV": 0.1, "barrier_standard_error_is": "from the 0.14 eV by which such a contact's cells usually scatter", "chemical_potentials_against_the_elements_eV": {"Ge": 0.0, "V": -1.16, "B": -0.58}, "cells": [{"contact_face": "(10-10)", "contact_strains_percent": [0.2, -0.7], "area_angstrom2": 80.5, "formula": "B90Ge79V55", "electron_barrier_eV": 0.65, "hole_barrier_eV": 0.0, "interface_energy_J_per_m2": 1.91, "depth_of_the_deepest_atom_whose_bonding_differs_from_the_bulks_angstrom": 4.4, "k_mesh": [4, 4, 1], "largest_force_eV_per_angstrom": 0.085, "relaxation_settled": true, "thickest_mixed_layer_angstrom": 0.0, "contact_atoms": 145, "contact_atoms_over_3.6_angstrom_from_the_semiconductors": 98, "structure_from_the_learned_potential": {"lattice_angstrom": [[4.013, 8.027, 0.0], [-8.027, 4.013, 0.0], [-2.637, 0.959, 36.356]], "species": ["V", "V", "V", "V", "V", "V", "V", "V", "V", "B", "B", "B", "B", "B", "B", "B", "B", "B", "B", "B", "B", "B", "B", "B", "B", "B", "B", "V", "V", "V", "V", "V", "V", "V", "V", "V", "Ge", "Ge", "Ge", "Ge", "Ge", "Ge", "Ge", "Ge", "Ge", "Ge", "Ge", "Ge", "Ge", "Ge", "Ge", "Ge", "Ge", "Ge", "Ge", "Ge", "Ge", "Ge", "Ge", "Ge", "Ge", "Ge", "Ge", "Ge", "Ge", "Ge", "Ge", "Ge", "Ge", "Ge", "Ge", "Ge", "Ge", "Ge", "Ge", "Ge", "Ge", "Ge", "Ge", "Ge", "Ge", "Ge", "Ge", "Ge", "Ge", "Ge", "Ge", "Ge", "Ge", "Ge", "Ge", "Ge", "Ge", "Ge", "Ge", "Ge", "Ge", "Ge", "Ge", "Ge", "Ge", "Ge", "Ge", "Ge", "Ge", "Ge", "Ge", "Ge", "Ge", "Ge", "Ge", "Ge", "Ge", "Ge", "Ge", "V", "V", "V", "V", "V", "V", "V", "V", "V", "V", "B", "B", "B", "B", "B", "B", "B", "B", "B", "B", "B", "B", "B", "B", "B", "B", "B", "B", "V", "V", "V", "V", "V", "V", "V", "V", "V", "B", "B", "B", "B", "B", "B", "B", "B", "B", "B", "B", "B", "B", "B", "B", "B", "B", "B", "V", "V", "V", "V", "V", "V", "V", "V", "V", "B", "B", "B", "B", "B", "B", "B", "B", "B", "B", "B", "B", "B", "B", "B", "B", "B", "B", "V", "V", "V", "V", "V", "V", "V", "V", "V", "B", "B", "B", "B", "B", "B", "B", "B", "B", "B", "B", "B", "B", "B", "B", "B", "B", "B"], "cartesian_positions_angstrom": [[-4.774, 4.745, -15.11], [-2.101, 10.094, -15.108], [0.578, 8.756, -15.102], [-3.438, 7.419, -15.105], [-2.095, 3.41, -15.101], [0.577, 2.068, -15.1], [-0.76, 6.084, -15.096], [3.25, 7.415, -15.098], [1.913, 4.742, -15.091], [-4.098, 2.739, -14.23], [-1.422, 1.396, -14.216], [-6.786, 4.071, -14.221], [-1.431, 8.09, -14.217], [-2.77, 5.418, -14.216], [-5.44, 6.746, -14.211], [-4.113, 9.423, -14.212], [-0.087, 4.083, -14.202], [1.241, 6.743, -14.196], [-6.112, 5.408, -13.344], [1.915, 8.087, -13.34], [-0.766, 9.434, -13.342], [-2.101, 6.754, -13.335], [-0.758, 2.74, -13.322], [-3.433, 4.081, -13.337], [-4.776, 8.082, -13.327], [-3.431, 10.757, -13.331], [0.572, 5.418, -13.264], [-5.429, 3.42, -12.674], [-2.755, 2.072, -12.643], [-1.44, 4.763, -12.637], [-2.78, 8.74, -12.638], [1.251, 3.385, -12.626], [-0.102, 7.443, -12.616], [-0.096, 0.72, -12.608], [2.579, 6.073, -12.603], [-4.106, 6.081, -12.594], [-0.673, 9.484, -11.07], [-6.1, 5.317, -11.028], [-3.496, 10.717, -11.042], [-0.75, 2.781, -10.998], [1.908, 8.09, -10.969], [-2.102, 6.812, -10.927], [-3.306, 4.062, -10.938], [-4.927, 8.036, -10.899], [0.541, 5.427, -10.844], [-2.013, 10.225, -9.107], [-2.055, 3.272, -8.657], [-2.106, 7.841, -8.476], [1.928, 8.71, -8.498], [-5.882, 7.434, -8.493], [-5.954, 4.756, -8.454], [-0.029, 0.14, -7.175], [-0.004, 3.972, -7.283], [-3.946, 4.045, -7.109], [-0.027, 7.998, -7.142], [-4.036, 7.947, -6.995], [-0.039, 10.027, -5.695], [-3.981, 5.977, -5.6], [-4.016, 10.086, -5.737], [-0.004, 2.08, -5.674], [0.013, 5.968, -5.752], [2.007, 6.02, -4.257], [-2.007, 2.007, -4.257], [-2.007, 6.02, -4.257], [-2.007, 10.033, -4.257], [-6.02, 6.02, -4.257], [2.007, 8.027, -2.838], [-2.007, 4.013, -2.838], [-2.007, 8.027, -2.838], [-6.02, 4.013, -2.838], [-6.02, 8.027, -2.838], [-4.013, 8.027, -1.419], [0.0, 0.0, -1.419], [0.0, 4.013, -1.419], [0.0, 8.027, -1.419], [-4.013, 4.013, -1.419], [-4.013, 10.033, 0.0], [0.0, 2.007, 0.0], [0.0, 6.02, 0.0], [0.0, 10.033, 0.0], [-4.013, 6.02, 0.0], [-2.007, 6.02, 1.419], [-2.007, 10.033, 1.419], [-6.02, 6.02, 1.419], [2.007, 6.02, 1.419], [-2.007, 2.007, 1.419], [-2.007, 8.027, 2.838], [-6.02, 4.013, 2.838], [-6.02, 8.027, 2.838], [2.007, 8.027, 2.838], [-2.007, 4.013, 2.838], [0.0, 4.013, 4.257], [0.0, 8.027, 4.257], [-4.013, 4.013, 4.257], [-4.013, 8.027, 4.257], [0.0, 0.0, 4.257], [-0.095, 6.026, 5.665], [-0.075, 10.022, 5.777], [-3.978, 6.023, 5.647], [-3.963, 10.068, 5.723], [0.042, 1.959, 5.715], [1.884, 4.144, 7.947], [1.916, 6.595, 6.913], [-1.982, 1.224, 6.941], [-2.054, 6.088, 7.19], [-5.929, 5.734, 7.093], [-2.06, 10.06, 7.448], [-6.589, 3.825, 9.324], [-4.045, 8.888, 9.394], [-2.902, 5.126, 9.374], [-1.501, 7.719, 9.239], [-4.022, 2.388, 9.411], [-0.08, 3.576, 9.398], [-1.426, 1.073, 9.409], [1.268, 6.479, 9.449], [-5.428, 6.271, 9.524], [-2.057, 9.711, 11.062], [-0.731, 5.694, 11.017], [-4.708, 11.06, 10.988], [-2.053, 3.054, 11.052], [-4.742, 4.379, 11.072], [0.599, 8.388, 11.029], [-6.079, 8.369, 11.019], [-7.4, 5.687, 11.065], [-3.388, 7.032, 11.073], [-5.403, 6.37, 11.74], [-4.066, 2.36, 11.736], [-1.397, 1.025, 11.759], [-4.069, 9.042, 11.728], [-6.736, 3.689, 11.762], [-1.384, 7.704, 11.757], [-0.05, 3.694, 11.742], [1.287, 6.375, 11.746], [-2.721, 5.03, 11.78], [-0.723, 9.048, 12.637], [1.959, 7.707, 12.615], [-3.4, 10.378, 12.627], [-3.393, 3.689, 12.65], [0.611, 5.04, 12.625], [-0.727, 2.358, 12.64], [-2.042, 6.367, 12.645], [-6.074, 5.027, 12.657], [-4.741, 7.716, 12.642], [-2.729, 1.687, 13.522], [-6.746, 7.04, 13.515], [-0.05, 7.04, 13.522], [-8.084, 4.358, 13.528], [-5.404, 3.02, 13.533], [-4.063, 5.7, 13.529], [-1.39, 4.363, 13.528], [-2.726, 8.377, 13.529], [-5.406, 9.718, 13.514], [0.617, 5.033, 14.371], [-4.736, 7.71, 14.375], [-2.056, 6.371, 14.382], [-0.722, 2.357, 14.378], [-6.073, 5.033, 14.383], [-3.396, 3.693, 14.383], [1.954, 7.708, 14.368], [-3.4, 10.382, 14.372], [-0.719, 9.045, 14.378], [-0.051, 3.696, 15.235], [-5.405, 6.373, 15.237], [-2.727, 5.033, 15.239], [-1.393, 1.019, 15.234], [-6.742, 3.693, 15.236], [-4.065, 2.356, 15.24], [1.286, 6.371, 15.232], [-4.067, 9.046, 15.234], [-1.389, 7.709, 15.238], [-7.412, 5.701, 16.1], [-4.734, 4.364, 16.104], [-2.059, 3.026, 16.103], [-4.736, 11.052, 16.097], [-2.059, 9.714, 16.102], [0.616, 8.376, 16.101], [-6.073, 8.379, 16.098], [-3.397, 7.04, 16.103], [-0.72, 5.702, 16.102], [-0.052, 3.696, 16.959], [-5.403, 6.372, 16.96], [-2.727, 5.034, 16.963], [-1.391, 1.019, 16.959], [-6.742, 3.695, 16.96], [-4.066, 2.357, 16.963], [1.285, 6.371, 16.958], [-4.066, 9.046, 16.959], [-1.39, 7.709, 16.962], [-0.722, 2.358, 17.818], [-6.072, 5.034, 17.817], [-3.397, 3.696, 17.821], [1.953, 7.708, 17.817], [-3.398, 10.384, 17.817], [-0.722, 9.046, 17.821], [0.616, 5.034, 17.818], [-4.735, 7.71, 17.818], [-2.059, 6.372, 17.822], [-8.08, 4.365, 18.674], [-5.403, 3.026, 18.676], [-2.729, 1.688, 18.677], [-5.405, 9.714, 18.674], [-2.728, 8.377, 18.678], [-0.054, 7.039, 18.679], [-6.742, 7.041, 18.674], [-4.065, 5.703, 18.678], [-1.391, 4.365, 18.679], [-0.722, 2.358, 19.542], [-6.071, 5.035, 19.54], [-3.395, 3.698, 19.546], [1.952, 7.708, 19.541], [-3.397, 10.384, 19.54], [-0.722, 9.044, 19.547], [0.614, 5.034, 19.544], [-4.734, 7.709, 19.543], [-2.059, 6.371, 19.548], [-1.394, 1.02, 20.398], [-6.74, 3.696, 20.394], [-4.064, 2.358, 20.402], [1.282, 6.371, 20.403], [-4.066, 9.047, 20.4], [-1.392, 7.706, 20.412], [-0.053, 3.696, 20.403], [-5.404, 6.373, 20.4], [-2.727, 5.036, 20.41]]}, "structure_relaxed_in_r2scan": {"lattice_angstrom": [[4.013, 8.027, 0.0], [-8.027, 4.013, 0.0], [-2.614, 0.975, 36.394]], "species": ["V", "V", "V", "V", "V", "V", "V", "V", "V", "B", "B", "B", "B", "B", "B", "B", "B", "B", "B", "B", "B", "B", "B", "B", "B", "B", "B", "V", "V", "V", "V", "V", "V", "V", "V", "V", "Ge", "Ge", "Ge", "Ge", "Ge", "Ge", "Ge", "Ge", "Ge", "Ge", "Ge", "Ge", "Ge", "Ge", "Ge", "Ge", "Ge", "Ge", "Ge", "Ge", "Ge", "Ge", "Ge", "Ge", "Ge", "Ge", "Ge", "Ge", "Ge", "Ge", "Ge", "Ge", "Ge", "Ge", "Ge", "Ge", "Ge", "Ge", "Ge", "Ge", "Ge", "Ge", "Ge", "Ge", "Ge", "Ge", "Ge", "Ge", "Ge", "Ge", "Ge", "Ge", "Ge", "Ge", "Ge", "Ge", "Ge", "Ge", "Ge", "Ge", "Ge", "Ge", "Ge", "Ge", "Ge", "Ge", "Ge", "Ge", "Ge", "Ge", "Ge", "Ge", "Ge", "Ge", "Ge", "Ge", "Ge", "Ge", "Ge", "V", "V", "V", "V", "V", "V", "V", "V", "V", "V", "B", "B", "B", "B", "B", "B", "B", "B", "B", "B", "B", "B", "B", "B", "B", "B", "B", "B", "V", "V", "V", "V", "V", "V", "V", "V", "V", "B", "B", "B", "B", "B", "B", "B", "B", "B", "B", "B", "B", "B", "B", "B", "B", "B", "B", "V", "V", "V", "V", "V", "V", "V", "V", "V", "B", "B", "B", "B", "B", "B", "B", "B", "B", "B", "B", "B", "B", "B", "B", "B", "B", "B", "V", "V", "V", "V", "V", "V", "V", "V", "V", "B", "B", "B", "B", "B", "B", "B", "B", "B", "B", "B", "B", "B", "B", "B", "B", "B", "B"], "cartesian_positions_angstrom": [[-4.797, 4.736, -15.116], [-2.119, 10.09, -15.111], [0.561, 8.749, -15.103], [-3.457, 7.418, -15.114], [-2.115, 3.404, -15.111], [0.561, 2.061, -15.107], [-0.779, 6.08, -15.107], [3.234, 7.414, -15.1], [1.893, 4.741, -15.102], [-4.12, 2.735, -14.251], [-1.441, 1.389, -14.242], [-6.804, 4.067, -14.237], [-1.453, 8.085, -14.238], [-2.793, 5.414, -14.245], [-5.459, 6.744, -14.235], [-4.13, 9.42, -14.23], [-0.105, 4.075, -14.242], [1.227, 6.74, -14.225], [-6.129, 5.408, -13.348], [1.896, 8.081, -13.338], [-0.784, 9.423, -13.346], [-2.123, 6.746, -13.34], [-0.775, 2.736, -13.344], [-3.457, 4.081, -13.346], [-4.796, 8.078, -13.334], [-3.452, 10.751, -13.33], [0.554, 5.404, -13.306], [-5.446, 3.406, -12.686], [-2.767, 2.077, -12.659], [-1.451, 4.752, -12.674], [-2.8, 8.73, -12.652], [1.221, 3.386, -12.646], [-0.124, 7.411, -12.62], [-0.109, 0.727, -12.607], [2.545, 6.058, -12.598], [-4.122, 6.09, -12.608], [-0.666, 9.429, -11.083], [-6.092, 5.305, -11.005], [-3.538, 10.733, -11.05], [-0.79, 2.851, -10.98], [1.865, 8.09, -10.918], [-2.097, 6.746, -10.897], [-3.303, 4.042, -10.921], [-5.004, 8.057, -10.855], [0.51, 5.382, -10.761], [-1.997, 10.233, -9.154], [-2.003, 3.236, -8.568], [-2.102, 7.868, -8.497], [1.951, 8.697, -8.448], [-5.912, 7.489, -8.429], [-5.941, 4.875, -8.472], [0.027, 0.139, -7.184], [-0.006, 3.964, -7.194], [-3.943, 4.05, -7.142], [-0.033, 8.021, -7.134], [-4.017, 7.964, -6.986], [-0.049, 10.045, -5.696], [-3.983, 5.978, -5.602], [-3.998, 10.091, -5.734], [0.002, 2.046, -5.64], [0.003, 5.994, -5.732], [2.007, 6.02, -4.257], [-2.007, 2.007, -4.257], [-2.007, 6.02, -4.257], [-2.007, 10.033, -4.257], [-6.02, 6.02, -4.257], [2.007, 8.027, -2.838], [-2.007, 4.013, -2.838], [-2.007, 8.027, -2.838], [-6.02, 4.013, -2.838], [-6.02, 8.027, -2.838], [-4.013, 8.027, -1.419], [0.0, 0.0, -1.419], [0.0, 4.013, -1.419], [0.0, 8.027, -1.419], [-4.013, 4.013, -1.419], [-4.013, 10.033, 0.0], [0.0, 2.007, 0.0], [0.0, 6.02, 0.0], [0.0, 10.033, 0.0], [-4.013, 6.02, 0.0], [-2.007, 6.02, 1.419], [-2.007, 10.033, 1.419], [-6.02, 6.02, 1.419], [2.007, 6.02, 1.419], [-2.007, 2.007, 1.419], [-2.007, 8.027, 2.838], [-6.02, 4.013, 2.838], [-6.02, 8.027, 2.838], [2.007, 8.027, 2.838], [-2.007, 4.013, 2.838], [0.0, 4.013, 4.257], [0.0, 8.027, 4.257], [-4.013, 4.013, 4.257], [-4.013, 8.027, 4.257], [0.0, 0.0, 4.257], [-0.08, 6.026, 5.67], [-0.093, 10.014, 5.774], [-3.962, 6.026, 5.65], [-3.992, 10.064, 5.713], [0.04, 1.962, 5.704], [1.778, 3.988, 7.714], [1.919, 6.658, 6.922], [-1.972, 1.225, 6.945], [-2.033, 6.153, 7.203], [-5.927, 5.608, 7.046], [-2.115, 9.969, 7.398], [-6.565, 3.879, 9.25], [-4.132, 8.907, 9.361], [-2.899, 5.122, 9.365], [-1.534, 7.742, 9.266], [-4.011, 2.453, 9.379], [-0.019, 3.616, 9.404], [-1.405, 1.08, 9.409], [1.302, 6.426, 9.426], [-5.445, 6.294, 9.51], [-2.061, 9.725, 11.048], [-0.721, 5.71, 11.012], [-4.704, 11.059, 10.982], [-2.037, 3.079, 11.046], [-4.746, 4.407, 11.076], [0.598, 8.401, 11.011], [-6.074, 8.38, 11.075], [-7.38, 5.709, 11.061], [-3.4, 7.046, 11.062], [-5.399, 6.389, 11.763], [-4.058, 2.377, 11.727], [-1.403, 1.039, 11.756], [-4.063, 9.055, 11.741], [-6.734, 3.703, 11.758], [-1.38, 7.723, 11.751], [-0.043, 3.709, 11.752], [1.284, 6.4, 11.747], [-2.723, 5.05, 11.772], [-0.723, 9.068, 12.636], [1.961, 7.724, 12.63], [-3.393, 10.392, 12.641], [-3.385, 3.704, 12.655], [0.612, 5.057, 12.641], [-0.726, 2.375, 12.649], [-2.045, 6.385, 12.65], [-6.075, 5.042, 12.673], [-4.73, 7.729, 12.663], [-2.729, 1.7, 13.51], [-6.736, 7.057, 13.52], [-0.049, 7.059, 13.506], [-8.078, 4.37, 13.516], [-5.404, 3.036, 13.522], [-4.062, 5.717, 13.535], [-1.386, 4.378, 13.524], [-2.724, 8.397, 13.518], [-5.397, 9.736, 13.513], [0.617, 5.05, 14.378], [-4.733, 7.726, 14.39], [-2.052, 6.385, 14.383], [-0.72, 2.373, 14.381], [-6.071, 5.047, 14.393], [-3.392, 3.707, 14.385], [1.954, 7.722, 14.37], [-3.396, 10.396, 14.377], [-0.716, 9.06, 14.374], [-0.051, 3.711, 15.244], [-5.402, 6.386, 15.252], [-2.72, 5.045, 15.246], [-1.389, 1.031, 15.238], [-6.741, 3.706, 15.246], [-4.062, 2.368, 15.244], [1.29, 6.386, 15.239], [-4.064, 9.064, 15.247], [-1.386, 7.724, 15.243], [-7.413, 5.712, 16.115], [-4.731, 4.375, 16.114], [-2.056, 3.039, 16.113], [-4.729, 11.068, 16.112], [-2.056, 9.728, 16.113], [0.618, 8.39, 16.111], [-6.071, 8.395, 16.115], [-3.392, 7.053, 16.113], [-0.716, 5.717, 16.115], [-0.05, 3.708, 16.968], [-5.399, 6.383, 16.972], [-2.724, 5.046, 16.97], [-1.389, 1.031, 16.966], [-6.738, 3.706, 16.97], [-4.063, 2.368, 16.968], [1.289, 6.385, 16.967], [-4.063, 9.059, 16.969], [-1.386, 7.722, 16.969], [-0.721, 2.369, 17.834], [-6.07, 5.045, 17.834], [-3.395, 3.707, 17.834], [1.957, 7.721, 17.834], [-3.394, 10.396, 17.835], [-0.718, 9.058, 17.836], [0.62, 5.047, 17.835], [-4.73, 7.721, 17.835], [-2.057, 6.385, 17.836], [-8.078, 4.379, 18.69], [-5.401, 3.038, 18.691], [-2.726, 1.701, 18.694], [-5.402, 9.724, 18.693], [-2.723, 8.39, 18.693], [-0.049, 7.05, 18.692], [-6.738, 7.053, 18.687], [-4.061, 5.714, 18.689], [-1.387, 4.377, 18.691], [-0.72, 2.37, 19.557], [-6.07, 5.046, 19.556], [-3.393, 3.706, 19.559], [1.956, 7.72, 19.56], [-3.395, 10.395, 19.558], [-0.718, 9.056, 19.564], [0.618, 5.046, 19.561], [-4.732, 7.721, 19.559], [-2.054, 6.384, 19.56], [-1.391, 1.032, 20.423], [-6.739, 3.708, 20.416], [-4.062, 2.369, 20.423], [1.286, 6.383, 20.427], [-4.062, 9.058, 20.423], [-1.386, 7.718, 20.43], [-0.049, 3.707, 20.423], [-5.402, 6.384, 20.418], [-2.723, 5.046, 20.422]]}}, {"contact_face": "(10-11)", "contact_strains_percent": [1.1, 0.8], "area_angstrom2": 96.6, "formula": "B111Ge88V57", "electron_barrier_eV": 0.5, "hole_barrier_eV": 0.15, "interface_energy_J_per_m2": 1.8, "rough_electron_barriers_at_the_semiconductors_upper_and_lower_faces_from_the_field_in_its_middle_eV": [0.42, 0.59], "depth_of_the_deepest_atom_whose_bonding_differs_from_the_bulks_angstrom": 4.2, "k_mesh": [4, 2, 1], "largest_force_eV_per_angstrom": 0.079, "relaxation_settled": true, "thickest_mixed_layer_angstrom": 0.0, "contact_atoms": 168, "contact_atoms_over_3.6_angstrom_from_the_semiconductors": 116, "structure_from_the_learned_potential": {"lattice_angstrom": [[8.027, 0.0, 0.0], [0.0, 12.04, 0.0], [-3.268, 3.255, 34.679]], "species": ["B", "B", "B", "B", "B", "B", "B", "B", "V", "V", "V", "V", "V", "V", "V", "V", "B", "B", "B", "B", "B", "B", "B", "B", "B", "B", "B", "B", "B", "B", "B", "B", "V", "V", "V", "V", "V", "V", "V", "V", "B", "B", "B", "B", "B", "B", "B", "Ge", "Ge", "Ge", "Ge", "Ge", "Ge", "Ge", "Ge", "Ge", "Ge", "Ge", "Ge", "Ge", "Ge", "Ge", "Ge", "Ge", "Ge", "Ge", "Ge", "Ge", "Ge", "Ge", "Ge", "Ge", "Ge", "Ge", "Ge", "Ge", "Ge", "Ge", "Ge", "Ge", "Ge", "Ge", "Ge", "Ge", "Ge", "Ge", "Ge", "Ge", "Ge", "Ge", "Ge", "Ge", "Ge", "Ge", "Ge", "Ge", "Ge", "Ge", "Ge", "Ge", "Ge", "Ge", "Ge", "Ge", "Ge", "Ge", "Ge", "Ge", "Ge", "Ge", "Ge", "Ge", "Ge", "Ge", "Ge", "Ge", "Ge", "Ge", "Ge", "Ge", "Ge", "Ge", "Ge", "Ge", "Ge", "Ge", "Ge", "Ge", "Ge", "Ge", "Ge", "Ge", "Ge", "Ge", "Ge", "V", "B", "B", "B", "B", "B", "B", "B", "B", "V", "V", "V", "V", "V", "V", "V", "V", "B", "B", "B", "B", "B", "B", "B", "B", "B", "B", "B", "B", "B", "B", "B", "B", "V", "V", "V", "V", "V", "V", "V", "V", "B", "B", "B", "B", "B", "B", "B", "B", "B", "B", "B", "B", "B", "B", "B", "B", "V", "V", "V", "V", "V", "V", "V", "V", "B", "B", "B", "B", "B", "B", "B", "B", "B", "B", "B", "B", "B", "B", "B", "B", "V", "V", "V", "V", "V", "V", "V", "V", "B", "B", "B", "B", "B", "B", "B", "B", "B", "B", "B", "B", "B", "B", "B", "B", "V", "V", "V", "V", "V", "V", "V", "V", "B", "B", "B", "B", "B", "B", "B", "B"], "cartesian_positions_angstrom": [[1.47, 10.96, -13.066], [5.483, 9.461, -13.058], [5.473, 3.438, -13.054], [1.468, 4.95, -13.062], [1.469, 7.953, -13.055], [5.475, 0.432, -13.05], [5.487, 6.452, -13.047], [1.474, 1.938, -13.037], [7.203, 10.962, -12.753], [3.19, 9.457, -12.744], [3.19, 6.452, -12.736], [7.202, 7.957, -12.742], [3.183, 3.444, -12.744], [3.183, 0.425, -12.742], [7.2, 4.947, -12.745], [7.202, 1.935, -12.704], [4.923, 7.958, -12.398], [4.907, 10.963, -12.398], [0.898, 9.456, -12.395], [4.911, 4.949, -12.396], [0.908, 0.435, -12.394], [0.894, 6.453, -12.386], [0.902, 3.438, -12.385], [4.917, 1.932, -12.362], [7.841, 0.379, -11.06], [7.839, 3.492, -11.035], [3.848, 7.956, -11.004], [3.826, 10.957, -10.965], [3.835, 4.95, -10.971], [7.856, 9.451, -10.951], [7.848, 6.461, -10.934], [3.842, 1.932, -10.894], [5.524, 3.481, -10.891], [1.524, 10.956, -10.891], [1.528, 4.954, -10.889], [5.564, 9.472, -10.864], [5.533, 0.373, -10.879], [1.545, 7.953, -10.856], [5.565, 6.458, -10.856], [1.548, 1.938, -10.836], [7.28, 10.964, -10.477], [3.272, 9.439, -10.448], [3.293, 6.466, -10.434], [7.252, 7.957, -10.433], [7.256, 4.956, -10.448], [3.237, 3.449, -10.435], [3.232, 0.418, -10.424], [7.242, 1.915, -9.65], [2.039, 6.567, -8.664], [2.022, 9.3, -8.621], [6.035, 4.343, -8.601], [5.996, 11.309, -8.61], [6.034, 8.317, -8.576], [2.02, -0.086, -8.536], [2.016, 3.968, -8.544], [3.947, 8.006, -7.247], [8.084, 8.126, -7.179], [4.041, 11.919, -7.105], [7.963, 12.034, -7.168], [4.04, 4.073, -7.11], [8.002, 4.003, -7.118], [4.052, 1.987, -5.739], [4.012, 6.06, -5.669], [4.008, 9.952, -5.651], [-0.033, 1.995, -5.693], [0.006, 6.058, -5.71], [0.007, 10.072, -5.647], [6.02, 10.033, -4.257], [6.02, 2.007, -4.257], [6.02, 6.02, -4.257], [2.007, 10.033, -4.257], [2.007, 2.007, -4.257], [2.007, 6.02, -4.257], [6.02, 12.04, -2.838], [6.02, 4.013, -2.838], [6.02, 8.027, -2.838], [2.007, 12.04, -2.838], [2.007, 4.013, -2.838], [2.007, 8.027, -2.838], [0.0, 8.027, -1.419], [0.0, 0.0, -1.419], [0.0, 4.013, -1.419], [4.013, 8.027, -1.419], [4.013, 0.0, -1.419], [4.013, 4.013, -1.419], [0.0, 10.033, 0.0], [0.0, 2.007, 0.0], [0.0, 6.02, 0.0], [4.013, 10.033, 0.0], [4.013, 2.007, 0.0], [4.013, 6.02, 0.0], [2.007, 6.02, 1.419], [2.007, 10.033, 1.419], [2.007, 2.007, 1.419], [6.02, 6.02, 1.419], [6.02, 10.033, 1.419], [6.02, 2.007, 1.419], [2.007, 8.027, 2.838], [2.007, 12.04, 2.838], [2.007, 4.013, 2.838], [6.02, 8.027, 2.838], [6.02, 12.04, 2.838], [6.02, 4.013, 2.838], [4.013, 4.013, 4.257], [4.013, 8.027, 4.257], [4.013, 0.0, 4.257], [8.027, 4.013, 4.257], [8.027, 8.027, 4.257], [8.027, 0.0, 4.257], [4.032, 6.02, 5.654], [4.003, 10.028, 5.731], [4.012, 2.006, 5.678], [8.03, 6.03, 5.645], [8.062, 10.024, 5.696], [7.972, 2.006, 5.722], [6.037, 6.092, 7.047], [2.011, 5.928, 7.037], [6.062, 10.007, 7.088], [2.006, 2.014, 7.085], [5.946, 2.023, 7.186], [1.993, 10.003, 7.227], [6.088, 11.983, 8.567], [5.978, 4.147, 8.506], [1.952, 7.814, 8.589], [6.09, 8.029, 8.61], [2.061, 0.084, 8.662], [2.003, 3.993, 8.593], [7.95, 4.015, 9.998], [3.997, 4.728, 9.983], [7.98, 6.873, 10.033], [-0.003, 0.524, 10.062], [3.744, 2.073, 10.092], [7.712, 9.71, 10.086], [4.055, 7.975, 10.058], [4.152, 11.463, 10.095], [2.141, 9.794, 10.253], [2.628, 8.214, 11.795], [6.604, 9.707, 11.827], [2.635, 11.229, 11.837], [2.596, 2.172, 11.84], [6.66, 3.686, 11.862], [2.642, 5.174, 11.864], [6.649, 6.703, 11.852], [6.661, 0.67, 11.897], [0.325, 2.172, 12.244], [0.366, 8.218, 12.24], [4.358, 9.708, 12.256], [4.364, 6.672, 12.239], [0.353, 5.193, 12.267], [0.36, 11.204, 12.273], [4.36, 3.674, 12.278], [4.379, 0.684, 12.297], [6.071, 2.182, 12.354], [2.071, 6.689, 12.348], [6.078, 5.189, 12.365], [2.056, 3.684, 12.392], [6.072, 8.195, 12.399], [6.071, 11.217, 12.407], [2.064, 0.676, 12.428], [2.092, 9.711, 12.467], [0.977, 6.699, 13.782], [4.98, 8.196, 13.787], [0.967, 3.687, 13.795], [0.964, 0.674, 13.806], [4.989, 5.185, 13.794], [4.993, 2.183, 13.805], [4.984, 11.208, 13.807], [0.96, 9.706, 13.81], [2.692, 8.202, 14.122], [2.692, 11.205, 14.141], [2.692, 2.175, 14.141], [2.696, 5.19, 14.146], [6.712, 9.703, 14.148], [6.709, 6.694, 14.143], [6.712, 3.687, 14.152], [6.708, 0.676, 14.164], [0.397, 2.182, 14.452], [4.419, 9.701, 14.454], [4.413, 6.692, 14.448], [0.399, 8.194, 14.453], [0.404, 5.193, 14.457], [4.418, 3.685, 14.466], [0.397, 11.212, 14.47], [4.418, 0.676, 14.475], [3.281, 3.686, 15.765], [7.297, 2.183, 15.765], [3.282, 6.695, 15.757], [7.297, 5.191, 15.762], [3.281, 9.702, 15.756], [7.294, 8.197, 15.76], [3.279, 0.676, 15.766], [7.292, 11.209, 15.768], [0.999, 6.695, 16.091], [5.012, 5.19, 16.095], [0.996, 9.702, 16.094], [5.009, 8.197, 16.091], [0.998, 0.676, 16.1], [5.01, 11.208, 16.098], [1.0, 3.686, 16.096], [5.011, 2.181, 16.099], [2.722, 5.191, 16.413], [6.735, 3.687, 16.415], [2.719, 8.198, 16.406], [6.733, 6.694, 16.413], [2.72, 11.207, 16.411], [6.732, 9.702, 16.412], [2.72, 2.181, 16.416], [6.734, 0.676, 16.418], [1.59, 5.191, 17.719], [5.602, 3.688, 17.72], [1.589, 8.199, 17.714], [5.601, 6.694, 17.718], [1.589, 11.209, 17.715], [5.601, 9.703, 17.716], [1.588, 2.182, 17.718], [5.602, 0.676, 17.719], [7.326, 8.198, 18.042], [3.314, 6.694, 18.043], [7.328, 11.208, 18.042], [3.313, 9.703, 18.04], [7.327, 2.181, 18.044], [3.314, 0.674, 18.042], [7.327, 5.19, 18.044], [3.314, 3.686, 18.046], [1.026, 6.695, 18.368], [5.038, 5.191, 18.372], [1.026, 9.703, 18.365], [5.038, 8.198, 18.367], [1.027, 0.674, 18.367], [5.039, 11.208, 18.366], [1.026, 3.687, 18.369], [5.039, 2.182, 18.369], [7.92, 6.695, 19.674], [3.91, 5.191, 19.686], [7.922, 9.705, 19.669], [3.905, 8.199, 19.671], [7.921, 0.673, 19.668], [3.907, 11.209, 19.67], [7.92, 3.687, 19.674], [3.905, 2.182, 19.669], [5.63, 9.705, 19.988], [1.616, 8.199, 19.988], [5.631, 0.672, 19.987], [1.618, 11.209, 19.987], [5.631, 3.684, 19.99], [1.617, 2.181, 19.988], [5.63, 6.696, 19.991], [1.613, 5.19, 19.995], [7.361, 8.201, 20.32], [3.345, 6.693, 20.327], [7.361, 11.208, 20.321], [3.346, 9.706, 20.32], [7.362, 2.179, 20.318], [3.346, 0.674, 20.317], [7.358, 5.191, 20.328], [3.345, 3.687, 20.327]]}, "structure_relaxed_in_r2scan": {"lattice_angstrom": [[8.027, 0.0, 0.0], [0.0, 12.04, 0.0], [-3.337, 3.273, 34.657]], "species": ["B", "B", "B", "B", "B", "B", "B", "B", "V", "V", "V", "V", "V", "V", "V", "V", "B", "B", "B", "B", "B", "B", "B", "B", "B", "B", "B", "B", "B", "B", "B", "B", "V", "V", "V", "V", "V", "V", "V", "V", "B", "B", "B", "B", "B", "B", "B", "Ge", "Ge", "Ge", "Ge", "Ge", "Ge", "Ge", "Ge", "Ge", "Ge", "Ge", "Ge", "Ge", "Ge", "Ge", "Ge", "Ge", "Ge", "Ge", "Ge", "Ge", "Ge", "Ge", "Ge", "Ge", "Ge", "Ge", "Ge", "Ge", "Ge", "Ge", "Ge", "Ge", "Ge", "Ge", "Ge", "Ge", "Ge", "Ge", "Ge", "Ge", "Ge", "Ge", "Ge", "Ge", "Ge", "Ge", "Ge", "Ge", "Ge", "Ge", "Ge", "Ge", "Ge", "Ge", "Ge", "Ge", "Ge", "Ge", "Ge", "Ge", "Ge", "Ge", "Ge", "Ge", "Ge", "Ge", "Ge", "Ge", "Ge", "Ge", "Ge", "Ge", "Ge", "Ge", "Ge", "Ge", "Ge", "Ge", "Ge", "Ge", "Ge", "Ge", "Ge", "Ge", "Ge", "Ge", "Ge", "V", "B", "B", "B", "B", "B", "B", "B", "B", "V", "V", "V", "V", "V", "V", "V", "V", "B", "B", "B", "B", "B", "B", "B", "B", "B", "B", "B", "B", "B", "B", "B", "B", "V", "V", "V", "V", "V", "V", "V", "V", "B", "B", "B", "B", "B", "B", "B", "B", "B", "B", "B", "B", "B", "B", "B", "B", "V", "V", "V", "V", "V", "V", "V", "V", "B", "B", "B", "B", "B", "B", "B", "B", "B", "B", "B", "B", "B", "B", "B", "B", "V", "V", "V", "V", "V", "V", "V", "V", "B", "B", "B", "B", "B", "B", "B", "B", "B", "B", "B", "B", "B", "B", "B", "B", "V", "V", "V", "V", "V", "V", "V", "V", "B", "B", "B", "B", "B", "B", "B", "B"], "cartesian_positions_angstrom": [[1.518, 10.951, -13.024], [5.538, 9.449, -13.017], [5.524, 3.424, -13.028], [1.516, 4.933, -13.033], [1.514, 7.942, -13.04], [5.521, 0.42, -13.025], [5.541, 6.44, -13.017], [1.53, 1.922, -12.989], [7.244, 10.953, -12.722], [3.236, 9.443, -12.722], [3.238, 6.441, -12.713], [7.237, 7.943, -12.714], [3.228, 3.428, -12.716], [3.223, 0.415, -12.704], [7.242, 4.935, -12.726], [7.256, 1.922, -12.681], [4.974, 7.944, -12.36], [4.952, 10.949, -12.369], [0.94, 9.444, -12.364], [4.959, 4.938, -12.374], [0.957, 0.422, -12.344], [0.939, 6.439, -12.366], [0.954, 3.422, -12.349], [4.954, 1.922, -12.343], [7.875, 0.37, -11.022], [7.875, 3.48, -11.021], [3.878, 7.942, -10.982], [3.869, 10.943, -10.941], [3.874, 4.936, -10.963], [7.896, 9.436, -10.909], [7.902, 6.45, -10.895], [3.885, 1.922, -10.874], [5.552, 3.474, -10.876], [1.576, 10.924, -10.834], [1.582, 4.95, -10.86], [5.601, 9.458, -10.803], [5.553, 0.374, -10.87], [1.584, 7.937, -10.877], [5.611, 6.435, -10.802], [1.585, 1.928, -10.74], [7.302, 10.946, -10.46], [3.295, 9.429, -10.45], [3.31, 6.445, -10.446], [7.289, 7.943, -10.439], [7.293, 4.944, -10.465], [3.293, 3.441, -10.434], [3.293, 0.405, -10.418], [7.194, 1.923, -9.688], [2.031, 6.505, -8.712], [1.986, 9.215, -8.645], [6.0, 4.507, -8.615], [6.006, 11.395, -8.602], [5.998, 8.089, -8.581], [2.005, 0.109, -8.56], [1.982, 3.716, -8.58], [3.926, 8.042, -7.195], [8.057, 8.11, -7.162], [4.034, 11.959, -7.129], [7.977, 12.023, -7.147], [4.01, 4.069, -7.147], [7.979, 4.041, -7.142], [4.068, 2.004, -5.741], [3.992, 6.054, -5.68], [4.005, 9.996, -5.658], [-0.049, 2.016, -5.707], [0.022, 6.064, -5.706], [0.001, 10.054, -5.654], [6.02, 10.033, -4.257], [6.02, 2.007, -4.257], [6.02, 6.02, -4.257], [2.007, 10.033, -4.257], [2.007, 2.007, -4.257], [2.007, 6.02, -4.257], [6.02, 12.04, -2.838], [6.02, 4.013, -2.838], [6.02, 8.027, -2.838], [2.007, 12.04, -2.838], [2.007, 4.013, -2.838], [2.007, 8.027, -2.838], [0.0, 8.027, -1.419], [0.0, 0.0, -1.419], [0.0, 4.013, -1.419], [4.013, 8.027, -1.419], [4.013, 0.0, -1.419], [4.013, 4.013, -1.419], [0.0, 10.033, 0.0], [0.0, 2.007, 0.0], [0.0, 6.02, 0.0], [4.013, 10.033, 0.0], [4.013, 2.007, 0.0], [4.013, 6.02, 0.0], [2.007, 6.02, 1.419], [2.007, 10.033, 1.419], [2.007, 2.007, 1.419], [6.02, 6.02, 1.419], [6.02, 10.033, 1.419], [6.02, 2.007, 1.419], [2.007, 8.027, 2.838], [2.007, 12.04, 2.838], [2.007, 4.013, 2.838], [6.02, 8.027, 2.838], [6.02, 12.04, 2.838], [6.02, 4.013, 2.838], [4.013, 4.013, 4.257], [4.013, 8.027, 4.257], [4.013, 0.0, 4.257], [8.027, 4.013, 4.257], [8.027, 8.027, 4.257], [8.027, 0.0, 4.257], [4.056, 6.017, 5.663], [4.004, 10.032, 5.723], [4.03, 2.003, 5.669], [8.034, 6.031, 5.648], [8.051, 10.022, 5.686], [8.004, 2.001, 5.722], [6.06, 6.055, 7.085], [2.024, 5.925, 7.036], [6.063, 10.007, 7.087], [2.045, 2.011, 7.096], [5.964, 2.027, 7.176], [1.98, 10.003, 7.204], [6.058, 11.987, 8.566], [5.994, 4.105, 8.571], [1.932, 7.814, 8.585], [6.104, 8.034, 8.609], [1.991, 0.058, 8.649], [2.056, 3.995, 8.604], [8.013, 3.87, 10.017], [4.012, 4.876, 10.034], [8.003, 6.843, 10.084], [-0.034, 0.588, 10.066], [3.887, 2.141, 10.151], [7.724, 9.709, 10.101], [4.07, 7.99, 10.04], [4.113, 11.449, 10.071], [2.149, 9.78, 10.184], [2.654, 8.222, 11.801], [6.607, 9.718, 11.835], [2.641, 11.221, 11.842], [2.616, 2.182, 11.86], [6.658, 3.697, 11.888], [2.646, 5.183, 11.882], [6.649, 6.71, 11.865], [6.656, 0.681, 11.897], [0.317, 2.189, 12.221], [0.354, 8.228, 12.255], [4.381, 9.718, 12.255], [4.355, 6.679, 12.245], [0.338, 5.202, 12.249], [0.343, 11.213, 12.265], [4.351, 3.69, 12.299], [4.36, 0.691, 12.298], [6.056, 2.193, 12.335], [2.068, 6.702, 12.353], [6.068, 5.197, 12.363], [2.053, 3.691, 12.39], [6.074, 8.207, 12.402], [6.068, 11.227, 12.402], [2.061, 0.679, 12.413], [2.09, 9.715, 12.445], [0.969, 6.709, 13.772], [4.972, 8.204, 13.778], [0.956, 3.695, 13.782], [0.954, 0.681, 13.787], [4.986, 5.196, 13.792], [4.984, 2.189, 13.794], [4.978, 11.215, 13.794], [0.961, 9.713, 13.794], [2.69, 8.21, 14.116], [2.685, 11.206, 14.135], [2.687, 2.18, 14.127], [2.692, 5.205, 14.144], [6.711, 9.71, 14.144], [6.705, 6.706, 14.136], [6.709, 3.693, 14.148], [6.707, 0.688, 14.152], [0.389, 2.188, 14.447], [4.415, 9.71, 14.45], [4.408, 6.703, 14.448], [0.399, 8.205, 14.452], [0.398, 5.203, 14.45], [4.412, 3.694, 14.468], [0.395, 11.219, 14.454], [4.413, 0.681, 14.467], [3.271, 3.691, 15.76], [7.288, 2.188, 15.76], [3.275, 6.703, 15.756], [7.29, 5.198, 15.759], [3.271, 9.709, 15.749], [7.287, 8.207, 15.754], [3.272, 0.683, 15.762], [7.285, 11.215, 15.758], [0.992, 6.7, 16.094], [5.007, 5.196, 16.106], [0.99, 9.712, 16.098], [5.002, 8.203, 16.096], [0.99, 0.683, 16.097], [5.004, 11.216, 16.102], [0.992, 3.692, 16.097], [5.005, 2.188, 16.108], [2.709, 5.198, 16.407], [6.725, 3.693, 16.409], [2.712, 8.207, 16.402], [6.724, 6.702, 16.408], [2.71, 11.214, 16.404], [6.727, 9.71, 16.407], [2.711, 2.187, 16.414], [6.725, 0.682, 16.41], [1.573, 5.197, 17.712], [5.588, 3.693, 17.715], [1.574, 8.205, 17.706], [5.588, 6.7, 17.714], [1.576, 11.216, 17.709], [5.586, 9.71, 17.707], [1.573, 2.188, 17.711], [5.587, 0.682, 17.712], [7.314, 8.206, 18.044], [3.298, 6.7, 18.043], [7.32, 11.216, 18.042], [3.301, 9.71, 18.04], [7.317, 2.183, 18.044], [3.296, 0.68, 18.041], [7.319, 5.202, 18.043], [3.301, 3.693, 18.045], [1.019, 6.701, 18.379], [5.03, 5.197, 18.383], [1.019, 9.71, 18.372], [5.031, 8.205, 18.375], [1.02, 0.681, 18.376], [5.032, 11.216, 18.375], [1.017, 3.692, 18.378], [5.032, 2.188, 18.38], [7.907, 6.699, 19.684], [3.898, 5.196, 19.698], [7.908, 9.71, 19.672], [3.893, 8.205, 19.678], [7.909, 0.682, 19.678], [3.894, 11.216, 19.68], [7.905, 3.693, 19.686], [3.892, 2.187, 19.681], [5.612, 9.711, 19.978], [1.601, 8.212, 19.98], [5.61, 0.68, 19.982], [1.6, 11.214, 19.982], [5.617, 3.693, 19.991], [1.603, 2.184, 19.981], [5.616, 6.699, 19.989], [1.6, 5.196, 19.982], [7.345, 8.206, 20.326], [3.33, 6.699, 20.332], [7.348, 11.215, 20.324], [3.332, 9.713, 20.325], [7.342, 2.187, 20.328], [3.331, 0.679, 20.327], [7.342, 5.195, 20.338], [3.328, 3.692, 20.335]]}}], "notes_on_the_results": {"notes": ["at hole barriers under 0.02 eV the Fermi level is inside r²SCAN's own valence band, whose holes may hold the barrier up", "the search could add or remove atoms at the chemical potentials given, as if from a reservoir, and the interface energy includes what that gained; had the two crystals been their only source, with pure elements left over, the same cells would give 2.51 J/m², or less if those elements reacted in turn"]}, "run_times": ["structure search with the learned potential PET-MAD, 5 runs (196 to 256 atoms): 736 to 1,714 s each on 16 vCPUs (AMD EPYC, Intel Xeon).", "r²SCAN relaxation in our DFT code, 2 runs (224 to 256 atoms): 360 to 441 s each on 16 vCPUs (AMD EPYC).", "r²SCAN single point in our DFT code (224 atoms): 785 s on 60 vCPUs (AMD EPYC).", "r²SCAN single point in our DFT code (256 atoms): 154 s on 60 vCPUs (Intel Xeon)."]}